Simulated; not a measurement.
{"formula": "Re2P", "space_group": "Pnma", "property": "formation and cohesive energy", "units": {"formation energy": "eV per atom", "cohesive energy": "eV per atom"}, "notes": ["The measured volume is a single paper's, mostly at room temperature, and other papers' can differ from it by 1 or 2%.", "These energies are for 0 K, without zero-point motion, and without spin–orbit coupling unless their method names it.", "The starting structure is a measured one from the Crystallography Open Database, with 12 atoms in the primitive cell.", "A method without structure_from relaxed the crystal itself. Its time sums all of its runs on this crystal, with any search of magnetic orders. A method with structure_from starts from that ground state, whose runs its time leaves out, and so does one with relaxed_again_from, which then relaxes the crystal by its own method. Runs on elements and free atoms, which many crystals share, are mostly left out too. Machines differ, so like runs' times can differ severalfold. K-points are counted before symmetry."], "calculated": {"the local density approximation": [{"method": "LDA", "program": "our DFT code", "notes": ["Its PAW files were made for PBE, and in tests two programs' LDA formation energies typically differed by 0.01 eV per atom, and by 0.02 in oxides."], "values": {"formation energy": -0.373}, "volume_above_measured_percent": -2.4, "vCPU_hours": 0.18, "longest_run": "Our DFT code, LDA single point (12 atoms, 546 k-points): 22 s on 4 vCPUs (AMD EPYC)"}], "GGAs": [{"method": "BLYP", "program": "our DFT code", "values": {"formation energy": -0.111}, "volume_above_measured_percent": 7.0, "vCPU_hours": 0.17, "longest_run": "Our DFT code, BLYP single point (12 atoms, 520 k-points): 17 s on 4 vCPUs (AMD EPYC)"}, {"method": "PBE", "program": "our DFT code", "values": {"formation energy": -0.3}, "volume_above_measured_percent": 1.7, "vCPU_hours": 0.17, "longest_run": "Our DFT code, PBE relaxation (12 atoms, 240 k-points, 8 steps): 14 s on 16 vCPUs (AMD EPYC)"}, {"method": "PBEsol", "program": "our DFT code", "values": {"formation energy": -0.369}, "volume_above_measured_percent": -1.0, "vCPU_hours": 0.22, "longest_run": "Our DFT code, PBEsol single point (12 atoms, 546 k-points): 20 s on 4 vCPUs (AMD EPYC)"}, {"method": "revPBE", "program": "our DFT code", "values": {"formation energy": -0.272}, "volume_above_measured_percent": 2.5, "vCPU_hours": 0.22, "longest_run": "Our DFT code, revPBE single point (12 atoms, 546 k-points): 24 s on 4 vCPUs (AMD EPYC)"}, {"method": "RPBE", "program": "our DFT code", "values": {"formation energy": -0.262}, "volume_above_measured_percent": 2.8, "vCPU_hours": 0.18, "longest_run": "Our DFT code, RPBE single point (12 atoms, 546 k-points): 17 s on 4 vCPUs (AMD EPYC)"}], "GGAs with dispersion forces": [{"method": "BEEF-vdW", "program": "VASP 6.6.1", "values": {"formation energy": -0.276}, "volume_above_measured_percent": 1.6}, {"method": "optB86b-vdW", "program": "VASP 6.6.1", "values": {"formation energy": -0.294}, "volume_above_measured_percent": 0.8}, {"method": "optB88-vdW", "program": "VASP 6.6.1", "values": {"formation energy": -0.23}, "volume_above_measured_percent": 2.7}, {"method": "PBE+D3", "program": "our DFT code", "values": {"formation energy": -0.387}, "volume_above_measured_percent": -0.8, "vCPU_hours": 0.18, "longest_run": "Our DFT code, PBE+D3 single point (12 atoms, 546 k-points): 21 s on 4 vCPUs (AMD EPYC)"}, {"method": "rev-vdW-DF2", "program": "VASP 6.6.1", "values": {"formation energy": -0.291}, "volume_above_measured_percent": 1.0}, {"method": "revPBE+D3", "program": "our DFT code", "values": {"formation energy": -0.448}, "volume_above_measured_percent": -2.3, "vCPU_hours": 0.28, "longest_run": "Our DFT code, revPBE+D3 single point (12 atoms, 546 k-points): 24 s on 4 vCPUs (AMD EPYC)"}, {"method": "rVV10", "program": "VASP 6.6.1", "values": {"formation energy": -0.195}, "volume_above_measured_percent": 4.5}, {"method": "vdW-DF-cx", "program": "VASP 6.6.1", "values": {"formation energy": -0.327}, "volume_above_measured_percent": -0.3}, {"method": "vdW-DF2", "program": "VASP 6.6.1", "values": {"formation energy": -0.043}, "volume_above_measured_percent": 9.8}, {"method": "vdW-DF3-opt2", "program": "VASP 6.6.1", "values": {"formation energy": -0.296}, "volume_above_measured_percent": 0.8}], "meta-GGAs": [{"method": "MS2", "program": "VASP 6.6.1", "values": {"formation energy": -0.256}, "volume_above_measured_percent": -1.3}, {"method": "revTPSS", "program": "VASP 6.6.1", "notes": ["In our tests this functional took one or more elements, which it isn't run on, to energies that seem too low by over 0.1 eV per atom. A compound could do the same."], "values": {"formation energy": -0.347}, "volume_above_measured_percent": -1.5}, {"method": "r²SCAN", "program": "our DFT code", "values": {"formation energy": -0.308, "cohesive energy": 6.46}, "volume_above_measured_percent": 0.1, "vCPU_hours": 0.22, "longest_run": "Our DFT code, r²SCAN single point (12 atoms, 210 k-points, spin-polarised, light settings): 19 s on 4 vCPUs (AMD EPYC)"}, {"method": "r²SCAN", "program": "VASP 6.6.1", "values": {"formation energy": -0.302, "cohesive energy": 6.36}, "volume_above_measured_percent": 0.0, "notes_on_the_results": {"notes": ["With this program's PAW files, the cohesive energies of rhenium and some actinides lie 0.1 eV per atom or more from another program's."]}}, {"method": "r²SCAN+D3", "program": "our DFT code", "values": {"formation energy": -0.351}, "volume_above_measured_percent": -1.0, "vCPU_hours": 0.26, "longest_run": "Our DFT code, r²SCAN+D3 single point (12 atoms, 546 k-points): 26 s on 4 vCPUs (AMD EPYC)"}, {"method": "r²SCAN+D4", "program": "our DFT code", "values": {"formation energy": -0.338}, "volume_above_measured_percent": -0.5, "vCPU_hours": 0.18, "longest_run": "Our DFT code, r²SCAN+D4 single point (12 atoms, 546 k-points): 28 s on 4 vCPUs (AMD EPYC)"}, {"method": "r²SCAN+rVV10", "program": "our DFT code", "values": {"formation energy": -0.32, "cohesive energy": 6.84}, "volume_above_measured_percent": -0.5, "vCPU_hours": 0.22, "longest_run": "Our DFT code, r²SCAN+rVV10 single point (12 atoms, 210 k-points, light settings): 12 s on 4 vCPUs (AMD EPYC)"}, {"method": "r²SCAN+rVV10, corrected for spin–orbit coupling", "program": "our DFT code", "structure_from": "r²SCAN+rVV10", "spin_orbit_shift_from": {"formation energy": "r²SCAN+rVV10+SOC in our DFT code"}, "values": {"formation energy": -0.283}, "vCPU_hours": 0.2, "longest_run": "Our DFT code, r²SCAN+rVV10+SOC single point with density of states (12 atoms, 150 k-points, 1,200-point k-mesh for the density of states): 46 s on 16 vCPUs (AMD EPYC)"}, {"method": "r²SCAN, corrected for spin–orbit coupling", "program": "our DFT code", "structure_from": "r²SCAN", "spin_orbit_shift_from": {"formation energy": "r²SCAN+SOC in our DFT code"}, "values": {"formation energy": -0.27}, "vCPU_hours": 0.18, "longest_run": "Our DFT code, r²SCAN+SOC single point with density of states (12 atoms, 150 k-points, 1,200-point k-mesh for the density of states): 40 s on 16 vCPUs (AMD EPYC)"}], "hybrid functionals": [{"method": "B3LYP", "program": "our DFT code", "values": {"formation energy": -0.22}, "volume_above_measured_percent": 3.1, "vCPU_hours": 5.6, "longest_run": "Our DFT code, B3LYP relaxation (12 atoms, 72 k-points, 7 steps): 12 min on 16 vCPUs (Intel Xeon)"}, {"method": "HSE06", "program": "our DFT code", "values": {"formation energy": -0.401}, "volume_above_measured_percent": -1.2, "vCPU_hours": 3.2, "longest_run": "Our DFT code, HSE06 relaxation (12 atoms, 72 k-points, 7 steps): 5.0 min on 16 vCPUs (AMD EPYC)"}, {"method": "HSE06+D3", "program": "our DFT code", "values": {"formation energy": -0.505}, "volume_above_measured_percent": -4.3, "vCPU_hours": 3.8, "longest_run": "Our DFT code, HSE06+D3 relaxation (12 atoms, 72 k-points, 7 steps): 5.3 min on 16 vCPUs (AMD EPYC)"}, {"method": "HSEsol", "program": "our DFT code", "values": {"formation energy": -0.442}, "volume_above_measured_percent": -2.8, "vCPU_hours": 3.3, "longest_run": "Our DFT code, HSEsol relaxation (12 atoms, 72 k-points, 8 steps): 3.9 min on 16 vCPUs (AMD EPYC)"}, {"method": "PBE0", "program": "our DFT code", "values": {"formation energy": -0.416}, "volume_above_measured_percent": -1.2, "vCPU_hours": 4.2, "longest_run": "Our DFT code, PBE0 relaxation (12 atoms, 72 k-points, 7 steps): 8.2 min on 16 vCPUs (AMD EPYC)"}, {"method": "r²SCAN0", "program": "our DFT code", "values": {"formation energy": -0.422}, "volume_above_measured_percent": -2.1, "vCPU_hours": 4.8, "longest_run": "Our DFT code, r²SCAN0 relaxation (12 atoms, 72 k-points, 7 steps): 6.7 min on 16 vCPUs (AMD EPYC)"}, {"method": "r²SCANh", "program": "our DFT code", "values": {"formation energy": -0.352}, "volume_above_measured_percent": -0.8, "vCPU_hours": 3.3, "longest_run": "Our DFT code, r²SCANh relaxation (12 atoms, 72 k-points, 7 steps): 5.5 min on 16 vCPUs (Intel Xeon)"}, {"method": "HSE06, corrected for spin–orbit coupling", "program": "our DFT code", "structure_from": "HSE06", "spin_orbit_shift_from": {"formation energy": "r²SCAN+SOC in our DFT code"}, "values": {"formation energy": -0.363}, "vCPU_hours": 0.26, "longest_run": "Our DFT code, r²SCAN+SOC single point with density of states (12 atoms, 150 k-points, 1,200-point k-mesh for the density of states): 58 s on 16 vCPUs (Intel Xeon)"}]}, "without_a_value": [{"methods": ["SCAN in VASP"], "why": "Our set-up doesn't run it."}, {"methods": ["AM05 in VASP"], "why": "Our set-up doesn't run it."}, {"methods": ["LAK in VASP"], "why": "Our set-up doesn't run it."}, {"methods": ["OFR2 in VASP"], "why": "Our set-up doesn't run it."}], "notes_on_the_results": {"notes_on_several_methods": [{"methods": "all", "note": "Its formation energy is from hcp Re (space group P6_3/mmc) and black P (space group Cmce; measured enthalpies usually start from red P or else from white P, which lies higher)."}]}}